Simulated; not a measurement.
{"formula": "K2BiSbS4", "space_group": "P2/m", "property": "electric field gradients and quadrupole couplings", "method": {"name": "r²SCAN+rVV10", "program": "dft", "known_error": "In our tests on 74 crystals, 83 quadrupole couplings of various elements lay typically 10% from the measured ones, and within 25% four times in five, though small ones can be far off."}, "notes": ["The gradients are for atoms at rest. Vzz is the tensor's principal value of largest size. A coupling is the size of eQVzz/h, for the isotope's tabulated quadrupole moment Q (Stone, IAEA, INDC(NDS)-0833, 2021, and for Bi arXiv:2503.19488). A site's number counts its element's sites in the structure's order. The gradients are calculated with harder PAW data than usual, which can change the gradients at elements other than Bi by about a tenth.", "Spin–orbit coupling is left out, which can move the gradients at and beside Bi and Sb. In our tests it moved some heavy elements' by next to nothing, and Bi's in Bi₂Se₃ by over half.", "The remaining notes are on the crystal's structure and ground state.", "Without spin–orbit coupling, the gap in r²SCAN+rVV10 of a compound of Pb, Bi or Po can be far wider than the real one, as it is in PbTe and Bi₂Te₃.", "With spin–orbit coupling a gap in r²SCAN+rVV10 is usually too narrow, so it needn't be nearer the real one than the gap without."], "values": {"sites": {"K1": {"Vzz_1e21_V_per_m2": -1.62, "asymmetry": 0.1, "isotope": "39K", "quadrupole_coupling_size_MHz": 2.37, "highest_NQR_line_MHz": 1.18}, "K2": {"Vzz_1e21_V_per_m2": -1.79, "asymmetry": 0.11, "isotope": "39K", "quadrupole_coupling_size_MHz": 2.61, "highest_NQR_line_MHz": 1.31}, "Bi": {"Vzz_1e21_V_per_m2": 2.93, "asymmetry": 0.11, "Vzz_axis": "at 56° to its shortest bond (to S)", "isotope": "209Bi", "quadrupole_coupling_size_MHz": 29.9, "highest_NQR_line_MHz": 4.97}, "Sb": {"Vzz_1e21_V_per_m2": 1.19, "asymmetry": 0.25, "isotope": "121Sb", "quadrupole_coupling_size_MHz": 15.6, "highest_NQR_line_MHz": 4.63}, "S1": {"Vzz_1e21_V_per_m2": 1.32, "asymmetry": 0.55, "isotope": "33S", "quadrupole_coupling_size_MHz": 2.21, "highest_NQR_line_MHz": 1.16}, "S2": {"Vzz_1e21_V_per_m2": -1.46, "asymmetry": 0.73, "isotope": "33S", "quadrupole_coupling_size_MHz": 2.45, "highest_NQR_line_MHz": 1.33}}}, "structure": {"cell": {"a": 7.036, "b": 4.063, "c": 7.709, "beta": 107.74}, "sites": [["K", "1a", 0, 0, 0], ["K", "1e", 0.5, 0.5, 0], ["Bi", "1f", 0, 0.5, 0.5], ["Sb", "1g", 0.5, 0, 0.5], ["S", "2m", 0.2429, 0, 0.7129], ["S", "2n", 0.2683, 0.5, 0.2897]], "relaxed_in": "r²SCAN+rVV10", "starting_structure": "a calculated one from the Alexandria database"}, "ground_state": {"method": "r²SCAN+rVV10", "program": "dft", "energy_above_hull_meV_per_atom": 33, "magnetic_order": "none"}, "notes_on_the_results": {"notes": ["By Löwdin's projections, Bi's p orbital along the axis of Vzz holds 0.71 electrons, and the two across it 0.71 each on average. These counts move charge from anions to cations, so they compare only between sites with like neighbours, and to about 0.03 electron. In our tests an imbalance of under 0.2 electron followed the gradient poorly."]}, "run_times": {"this_property": ["r²SCAN+rVV10 single point with electric field gradients (8 atoms, 200 k-points, 800 eV cutoff): 24 s on 4 vCPUs (AMD EPYC).", "r²SCAN+rVV10 single point (8 atoms, 200 k-points): 19 s on 4 vCPUs (Intel Xeon).", "Together these used 2.9 vCPU-minutes."]}}